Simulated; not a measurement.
{"formula": "CdNi2Cl6", "space_group": "P-31m", "property": "band gap", "method": {"name": "HSE06, without phonons or spin–orbit coupling", "program": "dft", "known_error": "In our tests on 44 magnetic insulators of 3d metals, HSE06 missed the measured gap, mostly an edge of absorption, by 0.7 eV on average, and was usually too wide."}, "notes": ["Whether the gap is direct is judged in the zone of the magnetic cell, which is twice as large as the crystal's primitive cell and folds its bands.", "Excitations within a partly filled d shell can absorb light far below this gap.", "The remaining notes are on the crystal's structure and ground state.", "r²SCAN+U+rVV10 can choose the wrong magnetic order, or give one to a crystal that really has none."], "structure": {"cell": {"a": 6.216, "c": 5.821}, "sites": [["Cd", "1a", 0, 0, 0], ["Ni", "2c", "1/3", "2/3", 0], ["Cl", "6k", 0.3569, 0, 0.2346]], "relaxed_in": "r²SCAN+U+rVV10 (U = 2.4 eV on Ni)", "starting_structure": "a calculated one from the Alexandria database"}, "values": {"band_gap_eV": 4.49, "gap_type": "indirect", "least_direct_gap_eV": 4.53, "sizes_of_the_largest_moments_within_atomic_spheres_μB": {"Ni": 1.69}}, "ground_state": {"method": "r²SCAN+U+rVV10", "program": "dft", "energy_above_hull_meV_per_atom": 18, "band_gap_eV": 3.4, "magnetic_order": "antiferromagnetic"}, "run_times": {"this_property": ["HSE06 single point with band energies (18 atoms, 18 k-points, bands at 4 k-points, spin-polarised): 88 s on 16 vCPUs (Intel Xeon)."]}}